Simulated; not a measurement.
{"formula": "Pt4Sb", "space_group": "Imma", "property": "Mössbauer parameters", "of": {"nucleus": "121Sb"}, "method": {"name": "r²SCAN", "program": "dft", "known_error": "In our tests its isomer shifts missed 16 measured ones by 0.5 mm/s on average, and its quadrupole couplings missed 83 measured ones of various elements, three of them Sb's, by 10% in the median."}, "notes": ["The parameters are for atoms at rest. Velocities are for the γ ray of 37.13 keV. The coupling is eQVzz, for the ground level's tabulated quadrupole moment Q of −543 mb (Stone, IAEA, INDC(NDS)-0833, 2021).", "The isomer shift is against InSb, from the density at the nucleus by a straight line that is fitted to the measured shifts of 16 sites. In our tests that line put InSb itself at +0.47 mm/s, and not at zero. How well it ranks similar crystals hasn't been tested.", "Spin–orbit coupling is left out, which can move the gradients at and beside Pt and Sb. In our tests it moved some heavy elements' by next to nothing, and Bi's in Bi₂Se₃ by over half."], "structure": {"cell": {"a": 3.814, "b": 5.602, "c": 15.732}, "sites": [["Pt", "4a", 0, 0, 0], ["Pt", "4e", 0, 0.25, 0.406], ["Pt", "8h", 0, 0.0117, 0.1897], ["Sb", "4e", 0, 0.25, 0.6086]], "relaxed_in": "r²SCAN", "starting_structure": "a calculated one from the Alexandria database"}, "values": {"sites": {"Sb": {"isomer_shift_mm_per_s": 0.46, "quadrupole_coupling_mm_per_s": -4.17, "Vzz_1e21_V_per_m2": 9.51, "asymmetry": 0.02, "Vzz_axis": "along c"}}}, "ground_state": {"method": "r²SCAN", "program": "dft", "energy_above_hull_meV_per_atom": 114, "magnetic_order": "none"}, "notes_on_the_results": {"notes": ["By Löwdin's projections, Sb's valence shell holds 1.67 s and 3.10 p electrons, of which the p orbital along the axis of Vzz holds 1.02 electrons, and the two across it 1.04 each on average. These counts move charge from anions to cations, so they compare only between sites with like neighbours, and to about 0.03 electron. In our tests an imbalance of under 0.2 electron followed the gradient poorly. In a few test crystals an s electron was worth about −19 mm/s of shift, and a p electron +1."]}, "run_times": {"this_property": ["r²SCAN single point with electric field gradients, 2 runs (10 atoms): 26 s (1,296 k-points) and 37 s (2,592 k-points) on 16 vCPUs (Intel Xeon).", "r²SCAN single point (10 atoms, 560 k-points): 56 s on 4 vCPUs (Intel Xeon).", "Together these used 21 vCPU-minutes."]}}